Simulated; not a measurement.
{"material": "amorphous Si₄₇B₂₈Al₂₅ oxynitride with 47% N", "family": "silicate glasses and oxynitrides", "design": {"base": "Si", "second": "B", "second_percent": 28, "third": "Al", "third_percent": 25, "fourth": null, "fourth_percent": 0, "nitrogen": 47}, "nominal_atomic_percent": {"Al": 10.4, "B": 11.64, "N": 27.46, "O": 30.96, "Si": 19.54}, "method": "One cell of this glass, which learned potentials quenched from the melt and DFT then relaxed. One cell's values scatter about the glass's. Springs kept the hot anions from pairing. So fast a quench leaves more disorder than a real glass has, and the composition may really crystallise or unmix. VASP then calculated the cells in r²SCAN+rVV10 at one k-point, without spin. A cell counts as relaxed if no force is over 0.15 eV/Å. A learned potential proposes how the ions follow a strain or a field, and directions in which it slides are pinned. That can leave one cell's modulus a fifth too high. The moduli are Voigt's averages, an upper bound. Neighbours are counted within 1.32 times the cation's usual distance to its three nearest anions, and their means are over the cations. The mean bond length averages each kind of bond's median. The formation energy is from the elements' crystals and molecules, whose runs had their own cutoff and k-meshes, with no correction. The electrons' responses are plain r²SCAN's. The spectrum is of independent electrons on a finer mesh, with the empty bands raised by HSE06's shift. Tauc's line is fitted where α is 30,000 to 200,000 per cm, and no gap is given where it ends well below the cells' lowest transitions. The index is at 633 nm, from ε∞ in a finite field, with that spectrum's dispersion.", "check_against_measurements": {"summary": "Against measurements on dense films and bulk glasses of oxides and oxynitrides, this method's mean error, and its root-mean-square error in a change, were: density 1% low and 5% (45 cases); Young's modulus 18% low and 21% (29 cases); index 1% high and 3% (34 cases); dielectric constant κ 3% low and 37% (76 cases); Tauc gap 13% low and 23% (31 cases, and 1 with no value). Over amorphous materials of all sorts, they were 1% high and 2% for 50 bond lengths, and 1% high and 13% for 53 coordination numbers. No formation energy or thermal conductivity was compared.", "properties": {"density": {"bar": "met", "least_change_taken_as_resolved": "12%"}, "Young's modulus": {"bar": "missed, with an error in a change of 21% (23% among films), against a bar of 11% and 64% for predicting no change", "least_change_taken_as_resolved": "26%"}, "refractive index": {"bar": "missed, with an error in a change of 4.1% among films, against a bar of 3.5% and 19% for predicting no change", "least_change_taken_as_resolved": "7%"}, "dielectric constant κ": {"bar": "missed, with an error in a change of 37% (45% among films), against a bar of 15% and 90% for predicting no change", "least_change_taken_as_resolved": "45%"}, "Tauc gap": {"bar": "missed, with an error in a change of 23%, against a bar of 9% and 39% for predicting no change", "least_change_taken_as_resolved": "26%"}, "mean bond length": {"bar": "missed, with an error in a change of 2.7% among films, against a bar of 2% and 22% for predicting no change", "least_change_taken_as_resolved": "4%"}, "mean coordination number": {"bar": "missed, with an error in a change of 13% (15% among films), against a bar of 10% and 69% for predicting no change", "least_change_taken_as_resolved": "17%"}}}, "caution": "Some of these results are doubtful; see the notes after them.", "atoms_in_the_cell": {"Al": 10, "B": 12, "N": 28, "O": 31, "Si": 20}, "density_g_per_cm3": 2.55, "youngs_modulus_gpa": 118.306, "mean_coordination": 3.762, "mean_bond_length_angstrom": 1.669, "formation_energy_ev_per_atom": -1.937, "static_dielectric_constant": 5.917, "refractive_index": 1.73, "tauc_gap_ev": 5.582, "bulk_modulus_gpa": 80.496, "shear_modulus_gpa": 47.132, "electronic_dielectric_constant": 2.931, "hse06_gap_between_levels_at_gamma_ev": 4.68, "failures": [], "structure_from_the_learned_potential": {"cubic_cell_side_angstrom": 10.656, "positions_angstrom": {"Al": [[4.681, 5.061, 4.144], [5.014, 2.065, 4.485], [10.622, 7.759, 8.883], [8.13, 9.789, 1.457], [2.391, 6.26, 10.032], [6.883, 3.806, 0.058], [5.758, 0.401, 7.154], [6.945, 4.294, 3.072], [6.601, 0.844, 9.662], [5.022, 2.659, 1.462]], "B": [[3.698, 7.619, 5.415], [2.516, 5.297, 2.084], [4.077, 1.505, 8.645], [6.256, 10.189, 3.345], [8.915, 9.395, 7.559], [8.435, 4.639, 4.906], [8.98, 3.152, 1.703], [0.046, 1.942, 0.585], [6.579, 8.415, 7.336], [8.526, 3.966, 8.49], [0.174, 5.279, 5.155], [0.146, 5.31, 8.699]], "N": [[5.167, 0.265, 3.902], [5.306, 4.383, 7.288], [3.234, 6.037, 1.036], [10.073, 3.286, 0.707], [9.83, 6.271, 1.549], [9.932, 9.465, 8.625], [9.294, 2.321, 2.855], [3.315, 2.474, 8.175], [4.379, 6.351, 5.569], [7.567, 0.014, 2.932], [8.085, 3.104, 7.315], [9.692, 4.502, 5.58], [10.263, 0.496, 4.146], [5.445, 3.236, 3.168], [5.593, 2.078, 6.309], [5.874, 6.05, 2.658], [0.942, 1.42, 1.625], [0.854, 5.312, 9.96], [5.817, 7.255, 7.871], [10.174, 1.727, 6.686], [3.641, 3.279, 5.27], [9.933, 4.193, 8.327], [3.07, 4.923, 3.325], [4.985, 0.535, 8.856], [7.059, 4.364, 5.094], [9.773, 9.204, 0.82], [8.966, 10.208, 6.39], [7.791, 3.854, 1.551]], "O": [[3.665, 1.641, 1.298], [1.283, 2.726, 3.989], [0.026, 6.342, 4.274], [6.24, 2.123, 0.132], [8.274, 7.462, 3.544], [7.884, 8.481, 7.726], [2.664, 10.476, 2.969], [6.005, 8.826, 3.039], [9.286, 7.081, 9.798], [4.176, 8.619, 9.796], [1.677, 7.955, 9.683], [7.38, 0.777, 7.992], [5.217, 4.289, 0.607], [0.307, 6.382, 7.854], [0.962, 9.816, 6.141], [3.79, 6.203, 8.743], [10.231, 1.08, 10.257], [7.6, 7.993, 1.244], [1.408, 4.831, 5.517], [3.0, 8.114, 6.521], [7.634, 4.448, 9.342], [7.874, 1.532, 5.202], [3.342, 10.596, 5.688], [1.25, 4.802, 1.899], [3.708, 8.412, 4.283], [8.601, 5.055, 3.584], [2.406, 10.234, 0.264], [7.883, 10.535, 10.463], [2.49, 10.005, 8.248], [5.933, 9.402, 6.666], [5.657, 6.714, 10.649]], "Si": [[0.262, 1.775, 3.169], [9.609, 10.228, 10.097], [4.184, 3.076, 6.879], [9.201, 7.576, 0.634], [4.963, 7.302, 9.318], [2.289, 3.917, 4.464], [0.111, 4.869, 0.762], [2.695, 9.277, 9.679], [9.471, 6.378, 3.2], [2.456, 0.613, 1.531], [4.918, 5.826, 1.155], [6.609, 3.532, 6.507], [10.44, 0.201, 5.811], [9.814, 3.374, 6.843], [8.462, 1.218, 6.77], [2.455, 9.639, 6.679], [8.611, 1.05, 3.803], [6.853, 7.501, 2.704], [4.836, 6.016, 7.173], [3.72, 10.048, 4.143]]}}, "structure_relaxed_by_dft": {"cubic_cell_side_angstrom": 10.639, "positions_angstrom": {"Al": [[4.661, 4.994, 4.175], [5.009, 2.065, 4.482], [10.61, 7.722, 8.857], [8.13, 9.781, 1.432], [2.391, 6.244, 10.027], [6.872, 3.816, 0.055], [5.742, 0.387, 7.141], [6.928, 4.32, 3.067], [6.601, 0.859, 9.641], [5.025, 2.652, 1.472]], "B": [[3.693, 7.593, 5.416], [2.503, 5.298, 2.092], [4.032, 1.488, 8.648], [6.244, 10.188, 3.319], [8.907, 9.368, 7.531], [8.402, 4.653, 4.914], [8.955, 3.168, 1.687], [0.052, 1.949, 0.566], [6.565, 8.39, 7.318], [8.539, 3.923, 8.48], [0.157, 5.297, 5.171], [0.157, 5.277, 8.674]], "N": [[5.16, 0.271, 3.893], [5.294, 4.362, 7.309], [3.226, 6.042, 1.048], [10.044, 3.284, 0.684], [9.816, 6.272, 1.555], [9.925, 9.433, 8.595], [9.276, 2.329, 2.834], [3.261, 2.429, 8.131], [4.361, 6.321, 5.572], [7.55, 0.029, 2.902], [8.087, 3.072, 7.283], [9.658, 4.515, 5.58], [10.24, 0.502, 4.123], [5.437, 3.246, 3.177], [5.571, 2.068, 6.313], [5.883, 6.046, 2.646], [0.948, 1.437, 1.615], [0.847, 5.308, 9.944], [5.804, 7.235, 7.857], [10.175, 1.712, 6.656], [3.639, 3.301, 5.265], [9.944, 4.146, 8.311], [3.05, 4.926, 3.332], [4.979, 0.546, 8.842], [7.03, 4.375, 5.108], [9.769, 9.19, 0.8], [8.965, 10.185, 6.367], [7.783, 3.893, 1.549]], "O": [[3.675, 1.62, 1.3], [1.283, 2.712, 4.006], [0.009, 6.374, 4.303], [6.245, 2.125, 0.146], [8.259, 7.49, 3.533], [7.873, 8.456, 7.707], [2.646, 10.474, 2.991], [5.981, 8.825, 3.001], [9.266, 7.052, 9.772], [4.176, 8.601, 9.788], [1.671, 7.934, 9.668], [7.374, 0.76, 7.976], [5.202, 4.28, 0.622], [0.306, 6.351, 7.816], [0.981, 9.799, 6.113], [3.774, 6.188, 8.742], [10.244, 1.074, 10.22], [7.593, 7.988, 1.221], [1.387, 4.823, 5.531], [3.002, 8.097, 6.53], [7.622, 4.413, 9.303], [7.842, 1.516, 5.183], [3.365, 10.583, 5.706], [1.244, 4.783, 1.895], [3.696, 8.398, 4.287], [8.571, 5.075, 3.589], [2.408, 10.196, 0.289], [7.889, 10.538, 10.429], [2.478, 9.995, 8.253], [5.919, 9.378, 6.644], [5.659, 6.691, 10.634]], "Si": [[0.259, 1.785, 3.159], [9.62, 10.207, 10.059], [4.165, 3.062, 6.878], [9.198, 7.567, 0.623], [4.964, 7.279, 9.308], [2.271, 3.922, 4.469], [0.098, 4.865, 0.764], [2.69, 9.253, 9.676], [9.454, 6.394, 3.206], [2.449, 0.613, 1.542], [4.909, 5.821, 1.17], [6.594, 3.517, 6.51], [10.435, 0.195, 5.784], [9.816, 3.355, 6.812], [8.453, 1.212, 6.747], [2.46, 9.624, 6.682], [8.591, 1.06, 3.78], [6.837, 7.501, 2.681], [4.823, 5.992, 7.173], [3.72, 10.032, 4.148]]}}, "notes_on_the_results": {"known_limit": "Over the 6 cells of amorphous Si₄₇B₂₈Al₂₅ oxynitride with 47% N, 8 of the 71 B atoms have only two neighbours. The learned potential's fast quench often leaves such atoms, so boron's coordination here, and the properties that depend on it, needn't be a real glass's."}, "run_times": ["melt and quench on the learned potential PET-MAD-S 1.6 (with VASP's single points, to correct its pressure), 6 runs (101 atoms): 3,057 to 6,834 s each on 4 vCPUs (AMD EPYC, Intel Xeon).", "r²SCAN+rVV10 relaxation in VASP, 6 runs (101 atoms): 217 to 461 s each on 16 vCPUs (AMD EPYC, Intel Xeon).", "r²SCAN response to a field in VASP, 4 runs (101 atoms): 472 to 1,272 s each on 16 vCPUs (AMD EPYC, Intel Xeon).", "r²SCAN+rVV10 force constants in VASP, 4 runs (101 atoms): 513 to 750 s each on 16 vCPUs (AMD EPYC, Intel Xeon).", "r²SCAN+rVV10 elastic constants in VASP, 6 runs (101 atoms): 491 to 805 s each on 16 vCPUs (AMD EPYC, Intel Xeon).", "HSE06 levels in VASP, 4 runs (101 atoms): 95 to 109 s each on 16 vCPUs (AMD EPYC).", "r²SCAN optical spectrum in VASP, 4 runs (101 atoms): 329 to 607 s each on 16 vCPUs (AMD EPYC, Intel Xeon)."]}